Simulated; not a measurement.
{"fragment": "ring-C6", "formula": "C6", "abbreviations": {"ring-C6": "a ring of bare carbon atoms, C6"}, "face": "CoSi₂(111)", "about": "Part of a survey of atoms and small clusters of C, B, Si and P, some with N or O, which a precursor or co-reactant might leave in the thermal atomic layer deposition of CoSi2 on itself. The slab was cut from the crystal at rev-vdW-DF2's lattice (a = 5.349 Å), and is 10.7 Å thick, with its lowest 50% of atoms held and Si outermost. In rev-vdW-DF2 it had the lowest surface energy of 18 endings of 9 low-index faces that aren't polar, each in its smallest cell, at chemical potentials midway between those of the film's equilibria with its two neighbouring solids. In rev-vdW-DF2's tests of this slab with Cl, CO and an adatom, a finer k-mesh than the energies' moved an energy of adsorption by up to 0.02 eV (1.6%), a wider cell (where the site was the same) by 0.01 eV (1.2%), and more held layers by 0.09 eV (7.5%), where the percentages are of those energies' mean size.", "method": "Plane-wave PAW DFT. rev-vdW-DF2 made the structures and vibrations, from starts that learned potentials proposed, and r²SCAN+rVV10, optB88-vdW and RPBE are single points on those structures. optB88-vdW is close kin to rev-vdW-DF2, so their agreement shows little, and RPBE has no dispersion, so it binds large fragments too weakly. A star marks what is adsorbed. Each fragment is alone in its cell on a clean face, where a film that grows is crowded and rough. Energies are electronic, with no zero-point energy unless they say so. The slab is Co36Si72, with its lowest 54 atoms held, in a cell of 1.12 nm² by 25 Å, with a dipole correction. Its k-mesh is 2×2 shifted for structures and 3×3 shifted for energies, which are extrapolated from a Gaussian smearing of 0.2 eV. Each energy had a search for lower electronic states. rev-vdW-DF2's also tested for a magnet, and the other methods have spin only where it found one. Free molecules and solids were relaxed in rev-vdW-DF2 too, in cells and meshes of their own, and each method has one cutoff for them and the slab. Atoms count as bonded within 1.22 times the sum of their covalent radii plus 0.1 Å, and hollows of different stacking aren't told apart. Wavenumbers are with the slab held still, so by the reduced mass the stretch of a bond to one of its atoms is too low, by up to about half where that atom is much the lighter.", "search": "The learned potential PET-MAD relaxed 112 starts, which were made by docking it at random sites. It then tried 96 changes to the lowest. Another learned potential relaxed 144 more starts. DFT relaxed 3 of the proposed structures.", "known_errors": ["Against 9 binding energies of H, O and small molecules on Ru, Rh and Ir, derived from measurements, the mean absolute error was 0.33 eV (29% of the mean size) in rev-vdW-DF2, 0.49 (43%) in r²SCAN+rVV10, 0.33 (29%) in optB88-vdW and 0.29 (25%) in RPBE. In rev-vdW-DF2, all of them were too strong. RPBE's error is mostly that of NH₃ and two alkanes, which it binds too weakly or not at all. In rev-vdW-DF2, 7 differences between them of over 0.2 eV (0.61 on average) were 25% off, and 100% had the right sign. So rev-vdW-DF2 missed our pass mark (0.2 eV and 25%, with differences under 50% off and 85% right in sign). Trends between faces are barely tested. No measured case had a halogen, a precursor or a large ligand, or was on Mo or a compound.", "No measured case had B, Si, P, a bare cluster or a C–C scission, and the error in an energy of formation grows with each atom.", "A random 75 early fragments were searched again, about three times as hard and from another seed. In rev-vdW-DF2 that found a state over 0.1 eV lower (3% of a mean formation energy) in 6 of them, by at most 0.8 eV. The larger ones among them had had about 50 to 65 starts on PET-MAD, where later ones have 112."], "first_starts_that_became_something_else_on_PET-MAD": {"[C]1[C][C]2[C][C]2[C]1*": 8, "chain-C6*": 1}, "formation_energy_eV": {"reaction": "6 CH4(g) → ring-C6* + 12 H2(g)", "rev-vdW-DF2": 13.22, "r²SCAN+rVV10": 14.25, "optB88-vdW": 13.33, "RPBE": 14.88, "range": "1.66 eV, 12% of their mean size (1.03 eV without RPBE)", "signs": "agree"}, "formation_energy_per_atom_eV": {"rev-vdW-DF2": 2.2, "r²SCAN+rVV10": 2.38, "optB88-vdW": 2.22, "RPBE": 2.48}, "in_rev-vdW-DF2": {"bonded": "C to 1 Co and 1 Si (×2); C to 1 Si (×3); C to 1 Co and 2 Si", "bonds_to_the_slab_Å": {"C1–Co(s)": [2.05], "C1–Si(s)": [2.38], "C2–Si(s)": [1.83], "C3–Co(s)": [2.05], "C3–Si(s)": [2.38], "C4–Si(s)": [1.85], "C5–Co(s)": [2.01], "C5–Si(s)": [2.39, 2.39], "C6–Si(s)": [1.85]}, "own_bonds_Å": {"C1–C2": 1.42, "C2–C3": 1.42, "C3–C4": 1.39, "C4–C5": 1.44, "C1–C6": 1.39, "C5–C6": 1.44}, "bader_charge_e": -2.64, "bader_charges_e": {"C1": -0.21, "C2": -0.64, "C3": -0.21, "C4": -0.68, "C5": -0.23, "C6": -0.68}, "work_function_eV": {"clean": 5.15, "with_it": 5.21}, "d_band_centre_of_the_bonded_atoms_when_clean_eV": -1.26, "largest_move_of_a_slab_atom_Å": 0.27, "poses_and_their_eV_above_it_on_the_structures_mesh": [["C to 1 Co and 1 Si (×2); C to 1 Si (×3); C to 1 Co and 2 Si", 0.0], ["C to 1 Co and 1 Si (×2); C to 1 Si (×3); C to 1 Co and 2 Si", 0.02], ["C to 1 Co and 1 Si (×4); C to 1 Si (×2)", 0.28]], "structure_Å": "C1 0.00 0.00 1.48; C2 -1.26 -0.63 1.69; C3 -1.17 -2.03 1.48; C4 0.00 -2.77 1.41; C5 1.23 -2.07 1.17; C6 1.23 -0.65 1.41; Co(s) 0.26 0.65 -0.44; Si(s) -1.82 -0.30 -0.02; Co(s) -1.60 -2.58 -0.44; Si(s) 0.32 -3.95 0.02; Co(s) 2.15 -2.59 -0.54; Si(s) 2.41 -0.33 0.02"}, "run_times": ["a search for a fragment's poses with the learned potential PET-MAD (114 atoms): 839 s on 16 vCPUs (AMD EPYC).", "relaxations with a learned potential, and not DFT (114 atoms): 21 s on one shared H100.", "rev-vdW-DF2 relaxation of a slab, 4 runs (108 to 114 atoms): 32 to 189 s each on 16 vCPUs (AMD EPYC).", "rev-vdW-DF2 single point on a slab, with a search for lower electronic states, 3 runs (108 to 114 atoms): 21 to 834 s each on 16 vCPUs (AMD EPYC, Intel Xeon).", "r²SCAN+rVV10 single point on a slab, with a search for lower electronic states, 2 runs (108 to 114 atoms): 135 to 140 s each on 16 vCPUs (AMD EPYC).", "optB88-vdW single point on a slab, with a search for lower electronic states, 2 runs (108 to 114 atoms): 38 to 42 s each on 16 vCPUs (AMD EPYC).", "RPBE single point on a slab, with a search for lower electronic states, 2 runs (108 to 114 atoms): 31 to 43 s each on 16 vCPUs (AMD EPYC, Intel Xeon).", "rev-vdW-DF2 force constants of an adsorbate by finite differences in the DFT code (114 atoms): 458 s on 16 vCPUs (AMD EPYC)."]}